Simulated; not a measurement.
{"formula": "CuAg4Ga7", "space_group": "P-3m1", "property": "plasma frequency and Fermi velocity", "method": {"name": "r²SCAN", "program": "The DFT code and BoltzTraP2 26.3.1", "known_error": "In our tests on 28 metals, its plasma frequencies missed the measured ones by 13% in the median and were mostly too high, most of all in the magnets Fe and FeSn, at 1.7 and 2.6 times the measured."}, "notes": ["BoltzTraP2 interpolated the bands from 7701 irreducible k-points. The sums over the Fermi surface are at 300 K, without spin–orbit coupling. The plasma frequency is Drude's, unscreened. All electrons are taken to have one mean free path λ, which isn't calculated. Correlations that make electrons heavier are left out."], "caution": "Some of these results are doubtful; see the notes after them.", "structure": {"cell": {"a": 2.981, "c": 25.776}, "sites": [["Cu", "1a", 0, 0, 0], ["Ag", "2d", "1/3", "2/3", 0.16], ["Ag", "2d", "1/3", "2/3", 0.4142], ["Ga", "1b", 0, 0, 0.5], ["Ga", "2c", 0, 0, 0.2449], ["Ga", "2d", "1/3", "2/3", 0.6707], ["Ga", "2d", "1/3", "2/3", 0.9262]], "relaxed_in": "r²SCAN", "starting_structure": "a calculated one from the Alexandria database"}, "values": {"plasma_frequency_eV": 7.38, "rms_fermi_velocity_1e5_m_per_s": 10.5, "resistivity_times_mean_free_path_1e-16_ohm_m2": 9.94, "lowest_plasma_frequency_eV": 5.81, "highest_plasma_frequency_eV": 8.05, "resistivity_times_mean_free_path_along_best_axis_1e-16_ohm_m2": 8.43, "resistivity_times_mean_free_path_along_worst_axis_1e-16_ohm_m2": 15.5}, "ground_state": {"method": "r²SCAN", "program": "dft", "energy_above_hull_meV_per_atom": 83, "magnetic_order": "none"}, "notes_on_the_results": {"notes": ["The plasma frequency is 8.05 eV in the ab plane and 5.81 along c, with a root mean square of 7.38. On their own k-mesh, these sums have 0.31 states per eV and atom at the Fermi level.", "The resistivity times λ is 8.43 × 10⁻¹⁶ Ω m² in the ab plane and 15.5 along c, with a harmonic mean of 9.94.", "These figures aren't quite converged: between the two densest k-meshes that were used, the lowest, the middle and the highest plasma frequency differ by 0.13, 0.27 and 0.27 eV, and their root mean square by 3%."]}, "run_times": {"this_property": ["r²SCAN single point with band energies, 20 runs (12 atoms, 338 k-points): from 7 s (bands at 60 k-points) to 45 s (bands at 962 k-points) on 16 vCPUs (Intel Xeon), summing to 9.7 min.", "BoltzTraP2, band interpolation and Boltzmann transport, 5 runs (12 atoms): from 11 s (8 bands, 60 irreducible k-points) to 34 s (12 bands, 2,114 irreducible k-points) on 4 vCPUs (AMD EPYC), summing to 87 s.", "BoltzTraP2, band interpolation and Boltzmann transport (12 atoms, 12 bands, 7,701 irreducible k-points): 3.8 min on 32 vCPUs (AMD EPYC).", "Together these used 4.7 vCPU-hours."]}}